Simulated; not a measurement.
{"formula": "TlIn4Cl5", "space_group": "I4/m", "property": "relaxed structure and formation energy", "method": {"name": "r²SCAN+rVV10", "program": "our DFT code"}, "notes": ["A learned potential took the relaxation's first steps, and DFT finished it. No distortion of lower symmetry was looked for, except any that an order of spins or orbitals brings, so the crystal may be unstable against one.", "The values with spin–orbit coupling rest on a further run, with no atom moved. All the others leave it out. In our tests on six compounds, our DFT code and VASP differed by 0.01 eV per atom on average in the coupling's effect on the formation energy.", "The hull is built from a list of measured and predicted phases of these elements, in the same method. Most of those were relaxed by a learned potential and then loosely by DFT, which in a few left the potential's cell as it was.", "Without spin–orbit coupling, which lowers free atoms of Tl, Pb, Bi and Po, the cohesive energy is too high.", "A label such as Cl1 counts that element's sites, in the structure's order.", "The formation energy is relative to hcp Tl, fcc In and Cl₂ molecules.", "Our list of phases has no other structure of this formula, so none was compared.", "Without spin–orbit coupling, the gap in r²SCAN+rVV10 of a halide of Tl or Pb is typically about 10% too narrow."], "values": {"formation_energy_eV_per_atom": -0.966, "energy_above_hull_meV_per_atom": 92, "cohesive_energy_eV_per_atom": 2.92, "band_gap_eV": 1.5, "gap_is_direct": true, "least_direct_gap_eV": 1.5, "density_g_per_cm3": 4.41, "volume_Å3_per_atom": 31.67, "magnetic_order": "none", "formation_energy_with_spin_orbit_eV_per_atom": -0.942, "band_gap_with_spin_orbit_eV": 1.43, "least_direct_gap_with_spin_orbit_eV": 1.43, "dimensions_of_bonding": 3, "is_polar": false, "nearest_neighbours_Å": {"In–Cl": 3.08, "Tl–Cl": 3.16}, "neighbours": {"Tl": "6 Cl (2 at 3.16 and 4 at 3.22 Å) [TlCl₆ octahedron]", "In": "6 Cl at 3.08 to 3.24 Å [InCl₆ octahedron]", "Cl1": "4 In at 3.16 Å and 2 Tl at 3.16 Å", "Cl2": "5 In at 3.08 to 3.24 Å and 1 Tl at 3.22 Å"}, "lowest_mixture_of_other_formulas": [{"formula": "In7Cl9", "space_group": "Pa-3", "share_of_atoms": 0.533, "formation_energy_eV_per_atom": -1.137, "structure_is_from": "the Materials Project"}, {"formula": "Tl3InCl6", "space_group": "P4_2/m", "share_of_atoms": 0.333, "formation_energy_eV_per_atom": -1.358, "structure_is_by_analogy": true}, {"formula": "In", "share_of_atoms": 0.133}], "energy_above_that_mixture_meV_per_atom": 92}, "structure": {"cell": {"a": 10.01, "c": 6.322}, "sites": [["Tl", "2a", 0, 0, 0], ["In", "8h", 0.2012, 0.399, 0], ["Cl", "2b", 0, 0, 0.5], ["Cl", "8h", 0.0931, 0.6923, 0]], "relaxed_in": "r²SCAN+rVV10", "before_relaxation": {"source": "a calculated one from the Alexandria database", "space_group": "I4/m", "cell": {"a": 10.211, "c": 6.462}, "sites": [["Tl", "2a", 0, 0, 0], ["In", "8h", 0.2, 0.4002, 0], ["Cl", "2b", 0, 0, 0.5], ["Cl", "8h", 0.099, 0.6969, 0]]}}, "notes_on_the_results": {"notes": ["Through its 6 Cl, Tl shares edges with 12 In, and corners with 2 Tl (Tl–Cl–Tl 180°) and 4 In. Through its 6 Cl, In shares edges with 3 Tl and 9 In, and corners with 1 Tl and 5 In (In–Cl–In 176 to 180°).", "No moments survive from a start with parallel spins.", "The band gap is direct, at the zone-boundary point k = (0.5, 0, 0.5). Here k is in the reciprocal axes of the conventional cell."], "on_the_method": {"known_error": "On compounds with a large volume per atom in our tests, it missed measured formation enthalpies by 0.06 eV per atom and volumes by 1.7% on average. Its competing phases and elements may have used any of our builds. Put on one zero, their energies agreed within 0.13 meV per atom in nine of ten, but about one magnetic run in fifty ended in another state."}}, "run_times": {"relaxation_and_ground_state": ["The learned potential PET-MAD, first guess at the structure, which DFT may not use (10 atoms): 19 s on 4 vCPUs (AMD EPYC).", "Our DFT code, r²SCAN+rVV10 single point, 2 runs (10 atoms): 9 s (24 k-points) and 12 s (32 k-points, spin-polarised) on 4 vCPUs (Intel Xeon).", "Our DFT code, r²SCAN+rVV10 relaxation (10 atoms, 32 k-points, 6 steps): 24 s on 4 vCPUs (Intel Xeon).", "Our DFT code, r²SCAN+rVV10 relaxation (10 atoms, 160 k-points, 3 steps): 9 s on 16 vCPUs (Intel Xeon).", "Our DFT code, r²SCAN+rVV10 single point with band energies, 2 runs (10 atoms, 32 k-points): 19 s (bands at 24 k-points) and 21 s (bands at 37 k-points) on 4 vCPUs (Intel Xeon).", "Our DFT code, r²SCAN+rVV10+SOC single point with band energies (10 atoms, 24 k-points, bands at 7 k-points): 9 s on 16 vCPUs (Intel Xeon).", "Together these used 12 vCPU-minutes."]}}